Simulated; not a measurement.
{"formula": "Dy2O3", "space_group": "C2/m", "property": "point defect", "of": {"defect": "Y on Dy's site", "site": ["Dy", "4i", 0.4669, 0, 0.1869]}, "method": {"name": "r²SCAN supercell at one k-point, searched from several starting structures in PBEsol, corrected for its size, and set against HSE06's band edges", "program": "VASP 6.6.1, with our DFT code for the band edges and the permittivity, and pydefect 0.10.1 for the correction", "known_error": "This sort of defect wasn't checked systematically, but donors' levels deeper than 0.1 eV were 0.4 eV from measured ones on average, and anion vacancies' 0.6 eV; formation energies were 0.5 eV off for Schottky and Frenkel pairs, nearly all in halides, and a like calculation of neutral oxygen vacancies was 0.8 eV off."}, "notes": ["Aligned by the mean electrostatic potential, HSE06's valence-band top lies 0.72 eV below r²SCAN's, and its conduction-band bottom 0.26 eV above r²SCAN's, whose gap is 4.58 eV with the supercell's settings. The 4f electrons of Dy are held in the core, so any band edge, level or trapping that they would bring is left out. Unless it is said below, a deep level stays put while those edges move, so its depth changes by that edge's shift.", "O₂ is taken as no richer than at 1000 K and 1 bar, and all else is at 0 K.", "The remaining notes are on the crystal's structure and ground state.", "Dy is calculated as trivalent, with its 4f electrons held in the core, so their moment and levels are left out. Its PAW file is pslibrary's, regenerated with an added f projector that was set by agreement with VASP.", "The gap in r²SCAN is usually too narrow, but the 4f levels that are left out, above all Pr's and Tb's, can really lie inside a wide gap, and make the real one narrower still."], "caution": "Some of these results are doubtful; see the notes after them.", "structure": {"cell": {"a": 13.91, "b": 3.486, "c": 8.596, "beta": 100.07}, "sites": [["Dy", "4i", 0.135, 0, 0.487], ["Dy", "4i", 0.1907, 0, 0.1373], ["Dy", "4i", 0.4669, 0, 0.1869], ["O", "2a", 0, 0, 0], ["O", "4i", 0.0287, 0, 0.6564], ["O", "4i", 0.2941, 0, 0.3764], ["O", "4i", 0.3251, 0, 0.0299], ["O", "4i", 0.3721, 0, 0.7175]], "relaxed_in": "r²SCAN", "starting_structure": "a calculated one from the Open Quantum Materials Database"}, "values": {"host_band_gap_eV": 5.56, "stable_charges": [0], "further_charges_may_be_stable": true, "transition_levels": [], "formation_energy_with_fermi_level_at_valence_band_top_eV": {"0": 0.01}, "formation_energy_with_fermi_level_in_mid_gap_eV": 0.01, "growth_for_these_energies": {"favours_the_defect": "most", "chemical_potentials_from_elements_at_0_K_eV": {"Y": 0.0, "Dy": -0.03}, "in_equilibrium_with": ["solid Y₂O₃ from the Materials Project"]}}, "ground_state": {"method": "r²SCAN", "program": "our DFT code", "energy_above_hull_meV_per_atom": 27, "magnetic_order_without_4f_moments": "none"}, "notes_on_the_results": {"notes": ["Charges from +4 to −2 were calculated, in a supercell of 75 atoms whose images lie 10.2 Å apart. There, at one mean-value k-point, away from Γ, VASP relaxed 21 defect structures with PBEsol, and then, with r²SCAN, the best at each charge that the defect held. A relaxation stops, often at its first step in the second functional, once it is predicted to gain under 4 meV more in the first or 8 meV in the second, and that gain is counted. One that runs out of steps may have up to 50 meV left. The size correction (after Kumagai and Oba) uses a static permittivity of 18 to 28 by axis. Of three sites it is on the one that is lowest at a charge of 0, by 0.03 and 0.03 eV in PBEsol. Its other charges were started only there, and on another site its levels may differ.", "The charges' crossing (+2/0) lies 0.32 eV above the valence-band top.", "At a charge of 0, it has 6 O at 2.18 to 2.47 Å, where Dy had 6 O at 2.19 to 2.47 Å. At a charge of +2, it has 7 O at 2.22 to 2.56 Å, where Dy had 6 O at 2.19 to 2.47 Å, and 2 O atoms have moved 0.6 to 0.8 Å towards the defect's site. At a charge of +1 the defect has the localised hole. 56% of its orbital is on one O, with 17% in all on two more O and 9% on one Y nearby. The first O's bond to Y, of 2.24 Å, lengthens by 0.14 Å, and its 4 bonds to Dy, of 2.40 to 2.47 Å, lengthen by between 0.01 and 0.07 Å.", "Lower forms of this crystal don't count as competing phases. So where a listed phase is only such a form with defects in it, as judged by its atoms' distances to their neighbours, its energy is raised by this crystal's height above that form.", "The following capture's numbers are only for information, and aren't settled, since the energy of one of its two charges isn't. At a charge of +1 the defect can capture an electron from the conduction-band bottom, which frees 5.03 eV. The atoms then move, by 2.4 amu^½ Å in mass-weighted distance, and give 0.89 eV to phonons, so the emission peaks at 4.14 eV. Of that relaxation, 0.36 eV is the correction for the cell's size, mostly for the ions' polarisation beyond it. The motion and its forces are only those within the cell. By the forces that set off that motion, the phonons' mean energy is 52 meV, and so the Huang–Rhys factor is 17. That makes the band 0.51 eV wide at half its height in the cold, and 0.58 eV at 300 K. The two states' parabolas cross 4.8 eV up, which is the classical barrier to capture without light. Any error in HSE06's gap passes into these energies.", "A hole traps itself beside it by 0.53 eV, and in the perfect crystal by 0.50 eV, so the defect hardly binds it, and the energy and levels at a charge of +1 aren't counted. Whether a charge more positive than 0 is stable isn't known, since that turns on an energy that this method can't give.", "These numbers aren't settled, and are only for information. With the Fermi level at the valence-band top, the formation energy came out at −0.64 eV at a charge of +2 and −0.53 eV at +1. A localised carrier's energy is from an orbital of the distorted cell without it, and moves with its band edge from r²SCAN to HSE06. Counted from the valence-band top, the runs put the level (+2/+1) at 0.11 eV and the level (+1/0) at 0.53 eV.", "An electron that might trap itself beside it wasn't sought. This Y has no valence electron left to give once the defect's charge is 0, so at +2 the further holes are on the host's atoms, some of which may have formed a new bond. Only the nearest neighbours are listed, so longer bonds may be left out. HSE06 often makes so wide a gap too narrow, by a few tenths of an eV or, in the widest, by over 2 eV, so levels may lie further from one edge or both than is given, and one just inside the true gap may be missed. The edges' error also passes into the formation energies of charged states, and of those with a shallow or localised carrier.", "The remaining notes are on the crystal's structure and ground state.", "The crystal lies 27 meV per atom above another structure of this formula, one from the Materials Project in space group Ia-3."]}, "run_times": {"this_property": ["Our DFT code, r²SCAN single point (15 atoms, 60 k-points): 9 s on 4 vCPUs (AMD EPYC).", "Our DFT code, HSE06 single point with band energies (15 atoms, 36 k-points, bands at 4 k-points): 94 s on 16 vCPUs (AMD EPYC).", "Our DFT code, r²SCAN single point with band energies (15 atoms, 108 k-points, bands at 4 k-points): 11 s on 4 vCPUs (AMD EPYC).", "Our DFT code, r²SCAN DFPT Γ-point phonons, permittivity and Born charges with their ground state (15 atoms, 60 k-points, 80-point k-mesh for the field's response in a reduced basis, 192-point k-mesh for the sum of the electric susceptibility): 12 min on 16 vCPUs (Intel Xeon).", "pydefect, finite-size charge corrections, 27 runs: 2 to 7 s each on 4 vCPUs, summing to 89 s.", "Its runs, timed or not, include those on the perfect crystal, and any on an element, but not those behind its hull of competing phases."]}}